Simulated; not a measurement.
{"subject": "Segregation of Hf to the coincidence interface of Mo(110) with TiN(001)", "series": ["Guests at the coincidence interface of Mo(110) with TiN(001), in which the guest changes", "Hf at the interfaces of Mo (bcc), in which the other material or the faces that meet changes"], "method": "Plane-wave PAW r²SCAN, at a cutoff of 510 eV, with no spin–orbit coupling, zero-point energy or entropy. The periodic cell has 150 sites and one guest for every 0.84 nm² of the interface, 8.2 Å from its images. Its size is fixed, and its second interface, whose atoms are held, is 13.4 Å away across the Mo. The learned potential PET-MAD proposed forms at the interface from 26 starts. r²SCAN relaxed 7 of those forms, mostly the likeliest to be lowest. The perfect crystal, in a cell of 128 sites, was searched likewise. The starts had the guest both on sites and in holes, and an atom that it replaces goes to the perfect crystal. A guest beside a vacancy wasn't tried, and a large one may lie lower there. Nor was it tried on the sites of the TiN or inside that, where it may lie lower. Relaxations ran to 0.015 eV/Å, looser than the program's default, on 5 k-points with a Gaussian smearing of 0.25 eV. Each energy is a single point on 30 k-points, at a smearing of 0.15 eV, with a search for lower electronic states, extrapolated to no smearing. In those the program solves a few k-points and interpolates to the rest, which isn't its default, and the search's trials take a coarser mesh. The other cells' meshes are about as dense. The other methods are such single points on r²SCAN's lowest structures, scaled to their own volume of Mo: PBEsol (480 eV, lengths × 0.9932) and RPBE (480 eV, lengths × 1.008). Neighbours are an element's atoms up to 1.25 times as far as its nearest. A segregation energy is a form's energy less that of the guest's lowest form in the perfect crystal, so a negative one means that the interface binds it. Whether the guest would dissolve or precipitate isn't tested.", "known_errors": "In our tests on 6 cases at interfaces, twice the area moved the lowest segregation energy by 0.04 eV on average (8% of the mean size, and at most 0.11 eV), and the change in the work of separation by 0.07 eV on average (8% of the mean size, and at most 0.18 eV). Harder searches on other potentials found a form over 0.05 eV lower, in the bulk or at the interface, in none of 20 random cases, and on the faces in 4 of 20. None of those tests had a compound wire or SiO2. ", "lab_check": "Too few measurements could be compared to pass or fail our segregation energies at interfaces. Against the only one, a loosely measured enthalpy at Al's interface with Al₂O₃, r²SCAN bound the guest too weakly, by 57% of the measured size.", "clean_interface": {"method": "r²SCAN", "surface_cells_of_wire_and_partner": [12, 10], "angle_between_their_shortest_lattice_vectors_deg": 26.2, "wire_strain_percent": 0, "partner_principal_strains_percent": [-1.9, -4.1], "wire_thickness_A": 13.4, "partner_thickness_A": 8.8, "wire_atoms_in_a_full_layer": 12, "wire_atoms_added_at_the_interface": -2, "wires_outer_layers": [{"atoms": 10, "spacing_from_the_partners_first_layer_A": 2.15}], "pairs_across_the_interface": {"Mo-N": {"shortest_A": 2.19, "within_2.7_A": {"pairs_per_nm2": 11.9, "mean_A": 2.21}}, "Mo-Ti": {"shortest_A": 2.7, "within_3.77_A": {"pairs_per_nm2": 47.5, "mean_A": 2.96}}}, "parted_face": "The faces keep the interface's own arrangement or number of atoms, so they aren't both perfect.", "work_of_adhesion_against_a_perfect_face_J_m2": 2.2, "work_of_parting_one_layer_within_the_wire_J_m2": 5.0, "found_by": "learned potentials' searches over translations and the number of the wire's atoms, with the lowest forms relaxed in r²SCAN. The orientation and termination were chosen, and the interface was kept sharp."}, "in_the_perfect_crystal": [{"form": "in place of Mo", "r²SCAN": {"site_without_the_guest": {"neighbours": "14 Mo at a mean 2.91 Å", "Voronoi_volume_A3": 15.6}, "guest_to_neighbours_A": {"Mo": [2.78, 2.78, 2.78, 2.78, 2.78, 2.78, 2.78, 2.78, 3.16, 3.16, 3.16, 3.16, 3.16, 3.16]}, "guest_Voronoi_volume_A3": 16.3, "largest_move_of_the_host_A": 0.05, "guest_Bader_charge_e": 1.18}}], "at_the_interface": [{"form": "in place of Mo, 1.1 Å from the plane", "such_places_per_nm2": 2.37, "r²SCAN": {"site_without_the_guest": {"neighbours": "1 N at a mean 2.23 Å, 7 Mo at a mean 2.92 Å and 4 Ti at a mean 2.98 Å", "Voronoi_volume_A3": 16.9}, "guest_to_neighbours_A": {"N": [2.24], "Mo": [2.64, 2.91, 2.99, 3.03, 3.04, 3.06, 3.08, 3.28], "Ti": [2.89, 2.91, 3.16, 3.22]}, "guest_Voronoi_volume_A3": 17.8, "largest_move_of_the_host_A": 0.13, "guest_Bader_charge_e": 1.26, "segregation_energy_eV": -0.55}}, {"form": "in place of Mo, 1.1 Å from the plane (the roomiest site)", "such_places_per_nm2": 2.37, "r²SCAN": {"site_without_the_guest": {"Voronoi_volume_A3": 17.2}, "guest_to_neighbours_A": {"N": [2.23], "Mo": [2.71, 2.86, 2.89, 2.97, 3.04, 3.07, 3.24], "Ti": [2.88, 2.98, 3.13, 3.15]}, "guest_Voronoi_volume_A3": 18.1, "largest_move_of_the_host_A": 0.11, "guest_Bader_charge_e": 1.23, "segregation_energy_eV": -0.45}}, {"form": "in place of Mo, 1.0 Å from the plane", "such_places_per_nm2": 2.37, "r²SCAN": {"site_without_the_guest": {"neighbours": "1 N at a mean 2.22 Å, 7 Mo at a mean 2.87 Å and 4 Ti at a mean 2.95 Å", "Voronoi_volume_A3": 16.0}, "guest_to_neighbours_A": {"N": [2.26], "Mo": [2.61, 2.85, 2.94, 2.95, 2.99, 3.04, 3.13], "Ti": [2.83, 2.9, 3.17, 3.21]}, "guest_Voronoi_volume_A3": 17.1, "largest_move_of_the_host_A": 0.16, "guest_Bader_charge_e": 1.23, "segregation_energy_eV": -0.4}}, {"form": "in place of Mo, 1.1 Å from the plane", "such_places_per_nm2": 2.37, "r²SCAN": {"site_without_the_guest": {"neighbours": "1 N at a mean 2.19 Å, 7 Mo at a mean 2.89 Å and 4 Ti at a mean 2.94 Å", "Voronoi_volume_A3": 16.6}, "guest_to_neighbours_A": {"N": [2.23], "Mo": [2.74, 2.83, 2.87, 2.93, 3.01, 3.02, 3.3], "Ti": [2.84, 3.0, 3.08, 3.19]}, "guest_Voronoi_volume_A3": 18.0, "largest_move_of_the_host_A": 0.16, "guest_Bader_charge_e": 1.19, "segregation_energy_eV": -0.36}}, {"form": "in place of Mo, 3.2 Å from the plane", "such_places_per_nm2": 2.37, "r²SCAN": {"site_without_the_guest": {"neighbours": "12 Mo at a mean 2.88 Å", "Voronoi_volume_A3": 16.6}, "guest_to_neighbours_A": {"Mo": [2.75, 2.8, 2.82, 2.82, 2.84, 2.86, 2.98, 3.0, 3.22, 3.27, 3.33, 3.34]}, "guest_Voronoi_volume_A3": 19.2, "largest_move_of_the_host_A": 0.48, "guest_Bader_charge_e": 1.29, "segregation_energy_eV": -0.28}}, {"form": "in place of Mo, 1.0 Å from the plane", "such_places_per_nm2": 2.37, "r²SCAN": {"site_without_the_guest": {"neighbours": "1 N at a mean 2.20 Å, 6 Mo at a mean 2.77 Å and 4 Ti at a mean 2.95 Å", "Voronoi_volume_A3": 15.9}, "guest_to_neighbours_A": {"N": [2.23], "Mo": [2.64, 2.84, 2.86, 2.87, 2.88, 3.02], "Ti": [2.85, 2.88, 3.13, 3.18]}, "guest_Voronoi_volume_A3": 17.0, "largest_move_of_the_host_A": 0.14, "guest_Bader_charge_e": 1.18, "segregation_energy_eV": -0.19}}, {"form": "in place of Mo, 3.3 Å from the plane (the tightest site)", "such_places_per_nm2": 2.37, "r²SCAN": {"site_without_the_guest": {"neighbours": "12 Mo at a mean 2.86 Å", "Voronoi_volume_A3": 15.7}, "guest_to_neighbours_A": {"Mo": [2.62, 2.71, 2.78, 2.78, 2.8, 2.81, 2.82, 2.9, 3.14, 3.15, 3.18, 3.19]}, "guest_Voronoi_volume_A3": 16.7, "largest_move_of_the_host_A": 0.15, "guest_Bader_charge_e": 1.08, "segregation_energy_eV": 0.39}}], "lowest_form": {"segregation_energy_eV": {"r²SCAN": -0.55, "PBEsol": -0.59, "RPBE": -0.57}, "agreement": "The methods agree on the sign. In r²SCAN, PBEsol and RPBE the interface binds the guest. They span 0.04 eV, or 7% of the largest."}, "cohesion": {"method": "The cell is parted between its two materials by 13 Å of vacuum, with a dipole correction, and relaxed. The change in the work of separation is the guest's energy on the faces less that in its lowest form at the interface (Rice and Wang's measure), so a positive one strengthens it and a negative one embrittles it. This is ideal brittle parting, with no plasticity, and it matters only as far as the guest gathers there. r²SCAN relaxed 9 of the potential's forms on the faces. Some places that would also draw an added Mo atom out of the perfect crystal aren't counted for an added guest. The two materials stay joined at the cell's second interface.", "lab_check": "This sort missed its lab check, of the sign of a guest's effect on adhesion. With the guest in the lowest form that counted on either face, r²SCAN (in some cases r²SCAN+rVV10) had the right sign in 12 of 13 cases where it lowers a measured adhesion, and in 6 of 11 where it raises one (3 of 11 before we found values on oxides' faces unsound, and stopped counting them). With the guest kept on the wire's face those were 9 of 13 and 9 of 11. Most of the measurements are loose, and a bare face can be far more reactive than a real one.", "doubts": ["Some of these results are doubtful; see the notes after them."], "with_the_guest_on_the_face_of_the_wire": {"form": "in place of Mo, in the outermost plane of the face of Mo", "r²SCAN": {"site_without_the_guest": {"neighbours": "9 Mo at a mean 2.85 Å"}, "guest_to_neighbours_A": {"Mo": [2.8, 2.84, 2.84, 2.88, 2.9, 3.11, 3.15, 3.18, 3.32, 3.41]}, "largest_move_of_the_host_A": 0.19, "guest_Bader_charge_e": 1.1, "change_in_work_function_eV": -0.04, "segregation_energy_eV": -0.91}, "change_in_work_of_separation_eV_per_guest": {"r²SCAN": -0.36, "PBEsol": -0.34, "RPBE": -0.29}, "at_this_coverage": {"r²SCAN": {"J_m2": -0.07, "percent_of_the_clean_work": -2.3}}, "agreement": "The methods agree on the sign. In r²SCAN, PBEsol and RPBE it lowers the work of separation of the interface. They span 0.07 eV, or 19% of the largest."}, "with_the_guest_on_the_face_of_the_other_material": {"form": "added, 1.9 Å beyond the outermost plane of the face of TiN", "r²SCAN": {"guest_to_neighbours_A": {"N": [1.97, 2.17], "Ti": [2.63, 2.64]}, "largest_move_of_the_host_A": 0.71, "guest_Bader_charge_e": 0.86, "change_in_work_function_eV": 0.02, "segregation_energy_eV": 3.6}, "change_in_work_of_separation_eV_per_guest": {"r²SCAN": 4.15, "PBEsol": 4.05, "RPBE": 3.84}, "at_this_coverage": {"r²SCAN": {"J_m2": 0.79, "percent_of_the_clean_work": 26.6}}, "agreement": "The methods agree on the sign. In r²SCAN, PBEsol and RPBE it raises the work of this parting, which isn't the easiest. They span 0.31 eV, or 7% of the largest."}, "notes_on_the_results": {"doubts": ["So its faces are metastable, and the value of a guest that disturbs them is unsure by up to about 1.6 eV."]}}, "structure": {"about": "The lowest form at the interface, relaxed in r²SCAN, in Å, from the guest outwards. The interface is normal to z.", "cell": [[8.186, 0.0, 0.0], [1.819, 10.29, 0.0], [0.0, 0.0, 22.202]], "atoms": "Hf 0.00 0.00 0.00; N 0.18 0.30 2.21; Mo 0.61 1.17 -2.29; Ti 0.23 -1.74 2.29; Ti -1.87 0.31 2.21; Mo -1.22 -1.45 -2.22; Mo -2.07 -2.17 0.09; Mo 1.95 2.31 0.00; Mo -1.69 2.53 -0.01; Mo 1.44 -1.49 -2.24; Mo 2.58 -1.68 0.10; Ti 2.25 0.33 2.20; Ti 0.14 2.39 2.16; Mo -2.16 1.11 -2.20; N -1.82 -1.76 2.28; Mo 0.54 -3.41 0.11; Mo -3.58 0.34 0.04; N 2.30 -1.72 2.27; N -1.89 2.39 2.19; N 2.18 2.38 2.19; Mo 3.28 1.06 -2.12; Mo -0.32 3.67 -2.18; Ti 0.18 0.33 4.32; N 0.29 -3.77 2.29; Mo -0.34 -0.18 -4.43; N -3.89 0.34 2.21; Mo -0.34 -4.07 -2.18; N 0.23 -1.73 4.39; N -1.86 0.33 4.35; Ti -1.76 -3.80 2.22; Mo -3.97 -1.49 -2.16; Ti -3.85 -1.75 2.24; Mo 0.34 4.80 0.02; N 2.23 0.33 4.32; N 0.14 2.39 4.32; Mo 2.44 3.71 -2.20; Ti 2.33 -3.78 2.23; N 0.11 4.45 2.21; Mo 2.43 -0.19 -4.42; Ti -1.82 -1.74 4.38; Mo 2.42 -4.01 -2.16; Mo -1.25 2.40 -4.41; Ti 2.29 -1.72 4.36; Mo 1.50 2.39 -4.39; Mo 0.60 -2.76 -4.42; Mo -3.03 3.74 -2.14; Ti -1.90 2.39 4.30; Ti 4.24 2.38 2.09; Ti -1.95 4.44 2.16; Mo -3.06 -0.18 -4.39; Ti 2.18 2.38 4.29; Ti 2.14 4.47 2.16; Mo -2.98 -4.04 -2.21; Mo -2.15 -2.75 -4.40; Mo -4.13 -3.90 0.09; Ti 0.29 -3.79 4.39; Ti -3.90 0.34 4.32; N -3.82 -3.82 2.27; Mo 3.88 4.40 0.06; N -1.77 -3.79 4.38; N -3.86 -1.73 4.38; Mo 3.32 -2.75 -4.39; Ti 0.10 4.44 4.32; N 2.32 -3.79 4.38; N 4.23 2.38 4.27; N 4.17 4.43 2.23; N -1.95 4.44 4.31; N 0.18 0.33 6.52; Mo 4.22 2.40 -4.41; N 2.14 4.44 4.34; Mo 0.59 4.96 -4.41; Mo 0.60 1.10 -6.62; Ti 0.22 -1.72 6.53; Ti -1.85 0.34 6.53; Ti 2.22 0.34 6.48; Mo -1.23 -1.46 -6.62; Ti 0.14 2.39 6.51; Ti -3.82 -3.81 4.37; Mo 1.51 -1.47 -6.63; Mo -2.15 4.97 -4.41; N -1.81 -1.73 6.55; Mo -2.16 1.11 -6.63; N 2.28 -1.73 6.52; N -1.90 2.39 6.47; N 2.18 2.39 6.47; Mo 3.32 4.97 -4.39; Ti 4.18 4.43 4.32; Mo 3.32 1.11 -6.63; N -3.91 0.33 6.47; Mo -0.33 3.68 -6.61; N 0.27 -3.79 6.55; Mo -0.32 -4.04 -6.62; Ti -1.76 -3.80 6.54; Ti -3.86 -1.72 6.56; Mo -3.96 -1.46 -6.63; N 0.10 4.44 6.51; Ti 2.32 -3.80 6.56; Mo 2.43 3.68 -6.64; Ti 4.23 2.39 6.46; Ti -1.94 4.43 6.48; Mo 2.42 -4.04 -6.63; Mo -3.06 3.68 -6.63; Ti 2.13 4.43 6.54; Mo -3.06 -4.04 -6.63; N -3.81 -3.79 6.52; Ti 0.15 0.28 8.74; Mo -0.33 -0.16 -8.81; N 2.23 0.33 8.53; N 4.19 4.44 6.47; N 0.23 -1.72 8.73; N -1.89 0.38 8.69; N 0.14 2.39 8.65; Ti -1.86 -1.76 8.70; Ti 2.30 -1.71 8.65; Ti -1.88 2.45 8.65; Ti 2.15 2.33 8.65; Mo 2.44 -0.18 -8.88; Mo -1.24 2.35 -8.82; Mo 0.62 -2.76 -8.83; Mo 1.51 2.43 -8.82; Mo -3.05 -0.21 -8.87; Ti -3.90 0.38 8.60; Ti 0.31 -3.76 8.70; Mo -2.17 -2.75 -8.83; N -1.78 -3.79 8.73; N -3.88 -1.70 8.73; N 4.23 2.39 8.47; N 2.33 -3.82 8.73; N -1.96 4.44 8.53; Ti 0.13 4.49 8.74; Mo 3.32 -2.76 -8.89; N 2.16 4.39 8.69; Mo 0.59 4.94 -8.81; Mo 4.23 2.39 -8.92; Ti -3.84 -3.81 8.65; Mo -2.17 4.96 -8.88; Ti 4.17 4.39 8.60; Mo 3.31 4.99 -8.87; Mo 0.64 1.17 -10.95; Mo -1.16 -1.46 -10.91; Mo 1.43 -1.46 -10.98; Mo -2.16 0.99 11.04; Mo 3.29 1.11 -11.00; Mo -0.37 3.60 -10.95; Mo -0.38 -4.06 -10.91; Mo -3.95 -1.53 10.93; Mo 2.41 -3.98 10.93; Mo 2.44 3.79 11.04; Mo -3.02 3.67 -11.00; Mo -2.97 -4.05 -10.98"}, "run_times": ["relaxations with the learned potential PET-MAD, which propose the guest's sites, 3 runs (128 to 150 atoms): 166 to 243 s each on 16 vCPUs (AMD EPYC, Intel Xeon).", "r²SCAN relaxation, 14 runs (128 to 150 atoms): 151 to 1,557 s each on 8 vCPUs (AMD EPYC, Intel Xeon).", "r²SCAN single point, with a search for lower electronic states, in the DFT code, 2 runs (128 to 150 atoms): 35 to 75 s each on one H200.", "r²SCAN single point, with a search for lower electronic states, in the DFT code, 9 runs (128 to 150 atoms): 787 to 1,582 s each on 16 vCPUs (AMD EPYC, AMD EPYC 9755, Intel Xeon, Intel Xeon 6975P-C).", "PBEsol stresses of the perfect crystal, for its lattice, in the DFT code (1 atoms): 5 s on 16 vCPUs (AMD EPYC).", "PBEsol single point, with a search for lower electronic states, in the DFT code, 4 runs (128 to 151 atoms): 26 to 41 s each on one H100.", "PBEsol single point, with a search for lower electronic states, in the DFT code (128 atoms): 269 s on 16 vCPUs (AMD EPYC).", "RPBE stresses of the perfect crystal, for its lattice, in the DFT code (1 atoms): 4 s on 16 vCPUs (AMD EPYC).", "RPBE single point, with a search for lower electronic states, in the DFT code, 4 runs (128 to 151 atoms): 26 to 49 s each on one H100.", "RPBE single point, with a search for lower electronic states, in the DFT code (128 atoms): 164 s on 16 vCPUs (AMD EPYC).", "PBEsol single point, with a search for lower electronic states, in the DFT code, 2 runs (150 atoms): 24 to 35 s each on one H200.", "RPBE single point, with a search for lower electronic states, in the DFT code, 2 runs (150 atoms): 24 to 41 s each on one H200.", "r²SCAN relaxation (150 atoms): 21 s on one H200.", "r²SCAN relaxation, 15 runs (150 to 151 atoms): 18 to 44 s each on one H100.", "r²SCAN single point, with a search for lower electronic states, in the DFT code, 4 runs (150 to 151 atoms): 71 to 111 s each on one H100."]}